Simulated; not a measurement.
{"formula": "Bi3In5O12", "space_group": "Ia-3d", "property": "effective masses", "method": {"name": "r²SCAN without spin–orbit coupling or phonons, as the bare bands' conductivity masses, averaged over each edge's carriers at 300 K", "program": "The DFT code and BoltzTraP2 26.3.1"}, "notes": ["The distance to the next band is the least at one k-point, among the states within 0.1 eV of the edge.", "Spin–orbit coupling on its heavy atoms can change the masses markedly.", "Coordinates of k are in the reciprocal axes of the conventional cell.", "The remaining notes are on the crystal's structure and ground state.", "With spin–orbit coupling a gap in r²SCAN is usually too narrow, so it needn't be nearer the real one than the gap without."], "caution": "Some of these results are doubtful; see the notes after them.", "structure": {"cell": {"a": 13.242}, "sites": [["Bi", "24c", 0.125, 0, 0.25], ["In", "16a", 0, 0, 0], ["In", "24d", 0.375, 0, 0.25], ["O", "96h", 0.0239, 0.0609, 0.6504]], "relaxed_in": "r²SCAN", "starting_structure": "a calculated one from the Alexandria database"}, "values": {"electron_mass_mₑ": 2.3, "electron_density_of_states_mass_mₑ": 7.8, "effective_density_of_conduction_states_at_300_K_per_cm3": 5.5e+20, "conduction_bottom_at": "near k = (0.46, 0.42, 0.4)", "distance_to_the_next_conduction_band_eV": 0.0, "hole_mass_mₑ": 3.6, "hole_density_of_states_mass_mₑ": 4.4, "effective_density_of_valence_states_at_300_K_per_cm3": 2.3e+20, "valence_top_at": "Γ", "distance_to_the_next_valence_band_eV": 0.0}, "ground_state": {"method": "r²SCAN", "program": "dft", "energy_above_hull_meV_per_atom": 118, "magnetic_order": "none"}, "notes_on_the_results": {"notes": ["Two bands meet at the valence top, to within 5 meV.", "The remaining notes are on the crystal's structure and ground state.", "The ground state's band edges weren't searched for again with spin–orbit coupling, so its gap with that may be too wide.", "Without spin–orbit coupling, a wide gap in r²SCAN of an oxide of Bi is typically within about 10% of the measured edge of absorption."], "on_the_method": {"known_error": "We have no test on bands as narrow as its holes', whose masses depend strongly on the functional, and whose real carriers often hop as small polarons."}}, "run_times": {"this_property": ["r²SCAN single point with band energies, 7 runs (80 atoms, 2×2×2 k-mesh): from 11 s (bands at 8 k-points) to 10 min (bands at 320 k-points) on 16 vCPUs, summing to 25 min.", "BoltzTraP2, band interpolation and Boltzmann transport (80 atoms, 18 bands, 200 irreducible k-points): 6 s on 4 vCPUs (Intel Xeon).", "Together these used 6.6 vCPU-hours."]}}